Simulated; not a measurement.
{"formula": "Sc6Ru5Ge", "space_group": "Immm", "property": "orbital make-up of the electronic states", "method": {"name": "r²SCAN, with Löwdin's projections of the states", "program": "our DFT code", "known_error": "In our tests on 61 crystals, our DFT code and VASP agreed within 0.05 eV on a centre and 1 point on a share nine times in ten, but another choice of orbitals often changes a share by 10 to 60% of itself, and typically moves a centre by 0.1 eV, or by 0.3 for an early metal's d and 0.7 for a metal's p."}, "notes": ["Our DFT code projects the states on free atoms' orbitals, made orthogonal by Löwdin's method, and our own script averages over energy, so counts and shares are approximate.", "A shell's centre is the mean energy of the middle 80% of its filled states, over all its element's atoms, and its marks are the means around their 10% and 90% points. Its count includes its share of the bonds, so a formally empty shell has one too.", "Energies are from the Fermi level, and states are counted down to −12 eV, or −17 for Sc 3d, Ge 4s and Ge 4p. A shell may have gaps between its marks, so its centre is a mean and needn't be a level. Weight in a distant band can pull a mark far out, and the centre too.", "Densities of states are of both spins, and are converged to about 5%, except beside narrow peaks and in dips. Those at the Fermi level are averaged over about 0.1 eV, so beside a steep edge they take in its tail.", "The rest of the states lies in shells that aren't named, such as most elements' outer s, or in no orbital, as between the atoms. Most metals' empty p shells aren't projected on, so their neighbours' counts and shares take in part of that weight.", "The d shell of Sc is wide enough to take in part of the neighbours' states, so its weight in the filled states and at the Fermi level can be too high."], "structure": {"cell": {"a": 4.519, "b": 6.507, "c": 13.556}, "sites": [["Sc", "4g", 0, 0.2351, 0], ["Sc", "8l", 0, 0.2572, 0.3288], ["Ru", "2b", 0, 0.5, 0.5], ["Ru", "4i", 0, 0, 0.1675], ["Ru", "4j", 0.5, 0, 0.3377], ["Ge", "2c", 0.5, 0.5, 0]], "relaxed_in": "r²SCAN", "starting_structure": "a calculated one from the Alexandria database"}, "values": {"filled_shells": {"Sc 3d": {"electrons_per_atom": 1.8, "centre_eV": -2.02, "lower_mark_eV": -3.6, "upper_mark_eV": -0.6}, "Ru 4d": {"electrons_per_atom": 7.5, "centre_eV": -1.91, "lower_mark_eV": -3.2, "upper_mark_eV": -0.8}, "Ge 4s": {"electrons_per_atom": 1.4, "centre_eV": -9.09, "lower_mark_eV": -9.4, "upper_mark_eV": -5.3}, "Ge 4p": {"electrons_per_atom": 3.2, "centre_eV": -3.04, "lower_mark_eV": -4.5, "upper_mark_eV": -0.9}}, "states_at_the_fermi_level_per_eV_per_atom": 0.32, "mean_states_per_eV_per_atom_in_ranges_from_the_fermi_level": {"−1.5 to 0 eV": 1.06, "−0.3 to 0 eV": 0.33, "0 to 0.3 eV": 0.36, "0 to 1.5 eV": 0.39}, "shares_at_the_fermi_level_percent": {"Sc 3d": 33, "Ru 4d": 32, "Ge 4p": 8, "Ge 4s": 1, "the rest": 26}, "states_at_the_fermi_level_per_eV_per_atom_of_its_element": {"Sc 3d": 0.21, "Ru 4d": 0.24, "Ge 4s": 0.042, "Ge 4p": 0.29}}, "ground_state": {"method": "r²SCAN", "program": "our DFT code", "energy_above_hull_meV_per_atom": 0, "magnetic_order": "none"}, "notes_on_the_results": {"notes": ["Within 1.5 eV of the Fermi level the density of states, per eV and atom and averaged over about 0.1 eV, is highest (1.63) at −1.45 eV. Within 1.5 eV of the Fermi level it is lowest (0.16) at +0.85 eV."]}, "run_times": {"this_property": ["Our DFT code, r²SCAN single point with density of states (12 atoms, 8×8×8 k-mesh, 15×15×15 k-mesh for the density of states): 50 s on 16 vCPUs (AMD EPYC)."]}}